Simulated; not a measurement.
{"material": "amorphous La₀.₉Lu₀.₁O₁.₅ on GaN", "family": "amorphous insulators on GaN and silicon carbide", "design": {"channel": "GaN", "host": "La", "guest": "Lu", "share": 0.1, "nitrogen": 0}, "what": "one periodic stack of amorphous La₀.₉Lu₀.₁O₁.₅ and GaN(0001), with two interfaces", "formula": "Ga120La36Lu4H18N120O69", "method": "Quenched from the melt with the learned potential PET-MAD, and partly relaxed in r²SCAN with the channel's inner planes held. The barriers use this stack's line-up, HSE06 edges for the channel, and dielectric-dependent PBE0 edges for the vibrating glass. The channel is two mirrored halves, whose backs are capped with hydrogen and face each other across a gap.", "check_against_measurements": {"summary": "Barriers for holes were compared with 18 photoemission values from three groups, mostly of simple oxides on GaN. A change of insulator within one group's values was 0.63 eV off, against 1.03 eV for predicting no change, but among the metal oxides alone it was hardly better than predicting no change. Barriers for electrons failed the same check (1.6 eV off, no better than no change), and oxynitrides, the interface's own dipole and the other properties are unchecked.", "properties": {"barrier for holes": {"bar": "missed, with an error in a change of 0.63 eV, where 0.5 was allowed and predicting no change gives 1.03", "least_change_taken_as_resolved": "0.65 eV"}}, "failed": {"barrier for electrons": "an error in a change of 1.63 eV, against a bar of 0.50 and 1.60 for predicting no change"}}, "known_limit": "Against 12 measured cases on GaN and SiC, ten of this method's conduction edges were within about 0.8 eV, as often high as low. MgO's was about 3 eV too low, and that of an oxide of Al and Ti 1.5 eV too high. So a change in the barrier for electrons between insulators was no better than predicting none.", "caveats": ["By our own rule, a cell is partly crystallised if its cations' strongest Bragg peak is over half a perfect crystal's. Glassy ones have 0.15 to 0.4 of it, and some lie between.", "The hybrid's gaps of these glasses can miss those of real films by about 2 eV either way. Silica's is 9.9 eV against a measured 8.9 (Afanas'ev and Stesmans, 2000), and MgO's barriers on GaN are 2.3 eV for holes and 0.1 for electrons, against a measured 1.2 and 2.8 (Supardan and colleagues, 2019)."], "against_photoemission": "This very pair wasn't compared. In the check's La₂O₃ on GaN, the barrier for holes is 0.97 eV below one group's measured value. This design may miss by another amount.", "quench_ps": 13.8, "partly_crystallised": false, "strongest_bragg_peak_of_the_cations": 0.301, "barriers_ev": {"electrons": 1.673, "holes": 0.174}, "r2scan_gap_at_one_k_point_ev": 1.785, "largest_force_left_ev_angstrom": 0.218, "structure_from_learned_potential": {"lattice_angstrom": [[9.567, 5.524, 0.0], [-9.567, 5.524, 0.0], [0.0, 0.0, 48.937]], "sites_fractional": [["Ga", 0.0013, 0.4924, 0.576], ["Ga", 0.1696, 0.8306, 0.5753], ["Ga", 0.9955, 0.9981, 0.5756], ["Ga", 0.1788, 0.3376, 0.5722], ["Ga", 0.3343, 0.6677, 0.5635], ["Ga", 0.3302, 0.1618, 0.5744], ["Ga", 0.5041, 0.5023, 0.5649], ["Ga", 0.6527, 0.8249, 0.5743], ["Ga", 0.5001, 0.004, 0.5723], ["Ga", 0.6698, 0.3367, 0.5767], ["Ga", 0.8339, 0.6658, 0.573], ["Ga", 0.8268, 0.159, 0.5729], ["N", 0.1631, 0.6613, 0.5605], ["N", 0.3308, 0.9979, 0.5602], ["N", 0.1648, 0.1635, 0.5607], ["N", 0.3384, 0.5034, 0.5571], ["N", 0.4983, 0.8367, 0.5581], ["N", 0.5003, 0.332, 0.5613], ["N", 0.6691, 0.6692, 0.5588], ["N", 0.8252, 0.9899, 0.5611], ["N", 0.6666, 0.1717, 0.5602], ["N", 0.8369, 0.4982, 0.5614], ["N", 0.0031, 0.8338, 0.5617], ["N", 0.0027, 0.328, 0.5613], ["Ga", 0.1626, 0.6661, 0.5196], ["Ga", 0.3325, 0.9993, 0.5205], ["Ga", 0.1658, 0.165, 0.5207], ["Ga", 0.3323, 0.4984, 0.5172], ["Ga", 0.5028, 0.8365, 0.5185], ["Ga", 0.5004, 0.3301, 0.52], ["Ga", 0.6695, 0.6695, 0.519], ["Ga", 0.8332, 0.9989, 0.5209], ["Ga", 0.6672, 0.1681, 0.5204], ["Ga", 0.8334, 0.499, 0.5211], ["Ga", 0.001, 0.8344, 0.5212], ["Ga", 0.9998, 0.3327, 0.5209], ["N", 0.0, 0.5, 0.5072], ["N", 0.1667, 0.8333, 0.5072], ["N", 0.0, 0.0, 0.5072], ["N", 0.1667, 0.3333, 0.5072], ["N", 0.3333, 0.6667, 0.5072], ["N", 0.3333, 0.1667, 0.5072], ["N", 0.5, 0.5, 0.5072], ["N", 0.6667, 0.8333, 0.5072], ["N", 0.5, 0.0, 0.5072], ["N", 0.6667, 0.3333, 0.5072], ["N", 0.8333, 0.6667, 0.5072], ["N", 0.8333, 0.1667, 0.5072], ["Ga", 0.0, 0.5, 0.4672], ["Ga", 0.1667, 0.8333, 0.4672], ["Ga", 0.0, 0.0, 0.4672], ["Ga", 0.1667, 0.3333, 0.4672], ["Ga", 0.3333, 0.6667, 0.4672], ["Ga", 0.3333, 0.1667, 0.4672], ["Ga", 0.5, 0.5, 0.4672], ["Ga", 0.6667, 0.8333, 0.4672], ["Ga", 0.5, 0.0, 0.4672], ["Ga", 0.6667, 0.3333, 0.4672], ["Ga", 0.8333, 0.6667, 0.4672], ["Ga", 0.8333, 0.1667, 0.4672], ["N", 0.1667, 0.6667, 0.4541], ["N", 0.3333, 1.0, 0.4541], ["N", 0.1667, 0.1667, 0.4541], ["N", 0.3333, 0.5, 0.4541], ["N", 0.5, 0.8333, 0.4541], ["N", 0.5, 0.3333, 0.4541], ["N", 0.6667, 0.6667, 0.4541], ["N", 0.8333, 1.0, 0.4541], ["N", 0.6667, 0.1667, 0.4541], ["N", 0.8333, 0.5, 0.4541], ["N", 0.0, 0.8333, 0.4541], ["N", 1.0, 0.3333, 0.4541], ["Ga", 0.1667, 0.6667, 0.4141], ["Ga", 0.3333, 1.0, 0.4141], ["Ga", 0.1667, 0.1667, 0.4141], ["Ga", 0.3333, 0.5, 0.4141], ["Ga", 0.5, 0.8333, 0.4141], ["Ga", 0.5, 0.3333, 0.4141], ["Ga", 0.6667, 0.6667, 0.4141], ["Ga", 0.8333, 1.0, 0.4141], ["Ga", 0.6667, 0.1667, 0.4141], ["Ga", 0.8333, 0.5, 0.4141], ["Ga", 0.0, 0.8333, 0.4141], ["Ga", 1.0, 0.3333, 0.4141], ["N", 0.0, 0.5, 0.401], ["N", 0.1667, 0.8333, 0.401], ["N", 0.0, 0.0, 0.401], ["N", 0.1667, 0.3333, 0.401], ["N", 0.3333, 0.6667, 0.401], ["N", 0.3333, 0.1667, 0.401], ["N", 0.5, 0.5, 0.401], ["N", 0.6667, 0.8333, 0.401], ["N", 0.5, 0.0, 0.401], ["N", 0.6667, 0.3333, 0.401], ["N", 0.8333, 0.6667, 0.401], ["N", 0.8333, 0.1667, 0.401], ["Ga", 0.0, 0.5, 0.3611], ["Ga", 0.1667, 0.8333, 0.3611], ["Ga", 0.0, 0.0, 0.3611], ["Ga", 0.1667, 0.3333, 0.3611], ["Ga", 0.3333, 0.6667, 0.3611], ["Ga", 0.3333, 0.1667, 0.3611], ["Ga", 0.5, 0.5, 0.3611], ["Ga", 0.6667, 0.8333, 0.3611], ["Ga", 0.5, 0.0, 0.3611], ["Ga", 0.6667, 0.3333, 0.3611], ["Ga", 0.8333, 0.6667, 0.3611], ["Ga", 0.8333, 0.1667, 0.3611], ["N", 0.1667, 0.6667, 0.348], ["N", 0.3333, 1.0, 0.348], ["N", 0.1667, 0.1667, 0.348], ["N", 0.3333, 0.5, 0.348], ["N", 0.5, 0.8333, 0.348], ["N", 0.5, 0.3333, 0.348], ["N", 0.6667, 0.6667, 0.348], ["N", 0.8333, 1.0, 0.348], ["N", 0.6667, 0.1667, 0.348], ["N", 0.8333, 0.5, 0.348], ["N", 0.0, 0.8333, 0.348], ["N", 1.0, 0.3333, 0.348], ["H", 0.3333, 1.0, 0.3271], ["H", 0.1667, 0.1667, 0.3271], ["H", 0.3333, 0.5, 0.3271], ["H", 0.5, 0.8333, 0.3271], ["H", 0.6667, 0.6667, 0.3271], ["H", 0.6667, 0.1667, 0.3271], ["H", 0.8333, 0.5, 0.3271], ["H", 0.0, 0.8333, 0.3271], ["H", 1.0, 0.3333, 0.3271], ["Ga", 0.9984, 0.5008, 0.9976], ["Ga", 0.1699, 0.845, 0.0009], ["Ga", 0.9995, 0.0, 0.9993], ["Ga", 0.175, 0.3398, 0.9971], ["Ga", 0.3265, 0.6726, 0.9969], ["Ga", 0.3371, 0.1707, 0.0097], ["Ga", 0.5025, 0.5001, 0.9987], ["Ga", 0.6577, 0.8276, 0.9995], ["Ga", 0.5026, 0.0003, 0.0105], ["Ga", 0.6705, 0.3343, 0.0009], ["Ga", 0.8377, 0.6684, 0.9977], ["Ga", 0.8334, 0.1604, 0.999], ["N", 0.1628, 0.671, 0.0122], ["N", 0.3375, 0.0041, 0.0161], ["N", 0.1682, 0.1698, 0.0128], ["N", 0.3367, 0.5079, 0.0113], ["N", 0.4939, 0.8294, 0.014], ["N", 0.5044, 0.3366, 0.0143], ["N", 0.6685, 0.6655, 0.0122], ["N", 0.8296, 0.9941, 0.0127], ["N", 0.671, 0.1671, 0.0142], ["N", 0.8351, 0.5018, 0.0127], ["N", 0.9999, 0.8359, 0.0133], ["N", 0.0021, 0.3323, 0.0108], ["Ga", 0.1661, 0.6663, 0.0523], ["Ga", 0.3314, 0.9982, 0.0562], ["Ga", 0.1634, 0.1672, 0.0538], ["Ga", 0.3338, 0.5012, 0.0519], ["Ga", 0.4992, 0.8289, 0.0543], ["Ga", 0.5034, 0.3371, 0.0545], ["Ga", 0.6679, 0.6664, 0.0523], ["Ga", 0.8325, 0.9989, 0.0527], ["Ga", 0.6705, 0.1697, 0.0545], ["Ga", 0.8354, 0.5021, 0.0526], ["Ga", 0.9987, 0.8329, 0.0529], ["Ga", 0.0007, 0.334, 0.0518], ["N", 0.0, 0.5, 0.0662], ["N", 0.1667, 0.8333, 0.0662], ["N", 0.0, 0.0, 0.0662], ["N", 0.1667, 0.3333, 0.0662], ["N", 0.3333, 0.6667, 0.0662], ["N", 0.3333, 0.1667, 0.0662], ["N", 0.5, 0.5, 0.0662], ["N", 0.6667, 0.8333, 0.0662], ["N", 0.5, 0.0, 0.0662], ["N", 0.6667, 0.3333, 0.0662], ["N", 0.8333, 0.6667, 0.0662], ["N", 0.8333, 0.1667, 0.0662], ["Ga", 0.0, 0.5, 0.1061], ["Ga", 0.1667, 0.8333, 0.1061], ["Ga", 0.0, 0.0, 0.1061], ["Ga", 0.1667, 0.3333, 0.1061], ["Ga", 0.3333, 0.6667, 0.1061], ["Ga", 0.3333, 0.1667, 0.1061], ["Ga", 0.5, 0.5, 0.1061], ["Ga", 0.6667, 0.8333, 0.1061], ["Ga", 0.5, 0.0, 0.1061], ["Ga", 0.6667, 0.3333, 0.1061], ["Ga", 0.8333, 0.6667, 0.1061], ["Ga", 0.8333, 0.1667, 0.1061], ["N", 0.1667, 0.6667, 0.1192], ["N", 0.3333, 1.0, 0.1192], ["N", 0.1667, 0.1667, 0.1192], ["N", 0.3333, 0.5, 0.1192], ["N", 0.5, 0.8333, 0.1192], ["N", 0.5, 0.3333, 0.1192], ["N", 0.6667, 0.6667, 0.1192], ["N", 0.8333, 1.0, 0.1192], ["N", 0.6667, 0.1667, 0.1192], ["N", 0.8333, 0.5, 0.1192], ["N", 0.0, 0.8333, 0.1192], ["N", 1.0, 0.3333, 0.1192], ["Ga", 0.1667, 0.6667, 0.1592], ["Ga", 0.3333, 1.0, 0.1592], ["Ga", 0.1667, 0.1667, 0.1592], ["Ga", 0.3333, 0.5, 0.1592], ["Ga", 0.5, 0.8333, 0.1592], ["Ga", 0.5, 0.3333, 0.1592], ["Ga", 0.6667, 0.6667, 0.1592], ["Ga", 0.8333, 1.0, 0.1592], ["Ga", 0.6667, 0.1667, 0.1592], ["Ga", 0.8333, 0.5, 0.1592], ["Ga", 0.0, 0.8333, 0.1592], ["Ga", 1.0, 0.3333, 0.1592], ["N", 0.0, 0.5, 0.1723], ["N", 0.1667, 0.8333, 0.1723], ["N", 0.0, 0.0, 0.1723], ["N", 0.1667, 0.3333, 0.1723], ["N", 0.3333, 0.6667, 0.1723], ["N", 0.3333, 0.1667, 0.1723], ["N", 0.5, 0.5, 0.1723], ["N", 0.6667, 0.8333, 0.1723], ["N", 0.5, 0.0, 0.1723], ["N", 0.6667, 0.3333, 0.1723], ["N", 0.8333, 0.6667, 0.1723], ["N", 0.8333, 0.1667, 0.1723], ["Ga", 0.0, 0.5, 0.2123], ["Ga", 0.1667, 0.8333, 0.2123], ["Ga", 0.0, 0.0, 0.2123], ["Ga", 0.1667, 0.3333, 0.2123], ["Ga", 0.3333, 0.6667, 0.2123], ["Ga", 0.3333, 0.1667, 0.2123], ["Ga", 0.5, 0.5, 0.2123], ["Ga", 0.6667, 0.8333, 0.2123], ["Ga", 0.5, 0.0, 0.2123], ["Ga", 0.6667, 0.3333, 0.2123], ["Ga", 0.8333, 0.6667, 0.2123], ["Ga", 0.8333, 0.1667, 0.2123], ["N", 0.1667, 0.6667, 0.2254], ["N", 0.3333, 1.0, 0.2254], ["N", 0.1667, 0.1667, 0.2254], ["N", 0.3333, 0.5, 0.2254], ["N", 0.5, 0.8333, 0.2254], ["N", 0.5, 0.3333, 0.2254], ["N", 0.6667, 0.6667, 0.2254], ["N", 0.8333, 1.0, 0.2254], ["N", 0.6667, 0.1667, 0.2254], ["N", 0.8333, 0.5, 0.2254], ["N", 0.0, 0.8333, 0.2254], ["N", 1.0, 0.3333, 0.2254], ["H", 0.3333, 1.0, 0.2462], ["H", 0.1667, 0.1667, 0.2462], ["H", 0.3333, 0.5, 0.2462], ["H", 0.5, 0.8333, 0.2462], ["H", 0.6667, 0.6667, 0.2462], ["H", 0.6667, 0.1667, 0.2462], ["H", 0.8333, 0.5, 0.2462], ["H", 0.0, 0.8333, 0.2462], ["H", 1.0, 0.3333, 0.2462], ["O", 0.3097, 0.5847, 0.732], ["O", 0.7233, 0.0766, 0.7972], ["Lu", 0.9909, 0.7605, 0.7004], ["La", 0.8459, 0.0859, 0.7029], ["La", 0.8747, 0.5462, 0.639], ["La", 0.5588, 0.6784, 0.7709], ["O", 0.8251, 0.9052, 0.892], ["O", 0.8041, 0.2118, 0.7355], ["La", 0.599, 0.0988, 0.9418], ["La", 0.2278, 0.0447, 0.8128], ["La", 0.1619, 0.979, 0.6391], ["O", 0.9524, 0.7738, 0.6574], ["O", 0.0115, 0.0188, 0.9621], ["O", 0.0928, 0.2815, 0.7169], ["O", 0.9807, 0.9683, 0.7095], ["O", 0.6621, 0.3073, 0.9647], ["O", 0.0789, 0.4314, 0.8949], ["O", 0.8015, 0.6538, 0.6095], ["O", 0.6663, 0.5933, 0.8271], ["La", 0.6028, 0.0382, 0.7554], ["La", 0.5863, 0.361, 0.8349], ["O", 0.1127, 0.8458, 0.784], ["O", 0.2447, 0.3849, 0.6074], ["La", 0.1503, 0.4925, 0.6957], ["La", 0.2333, 0.7329, 0.7557], ["La", 0.2098, 0.1684, 0.7024], ["O", 0.887, 0.2546, 0.6668], ["O", 0.8556, 0.6787, 0.96], ["O", 0.6937, 0.8977, 0.6728], ["O", 0.2101, 0.9543, 0.9091], ["O", 0.3084, 0.6923, 0.9597], ["O", 0.3015, 0.9435, 0.8441], ["La", 0.8722, 0.3124, 0.8069], ["La", 0.416, 0.5885, 0.9357], ["La", 0.1155, 0.7296, 0.9377], ["O", 0.9887, 0.0026, 0.6137], ["O", 0.2474, 0.1724, 0.7493], ["O", 0.0267, 0.1266, 0.7879], ["La", 0.7634, 0.805, 0.6386], ["La", 0.9963, 0.315, 0.9366], ["O", 0.2088, 0.9163, 0.966], ["O", 0.8763, 0.4888, 0.8334], ["O", 0.6138, 0.8036, 0.9629], ["O", 0.1263, 0.168, 0.9022], ["O", 0.1987, 0.3427, 0.9596], ["La", 0.4092, 0.3675, 0.6366], ["Lu", 0.8559, 0.9957, 0.8162], ["O", 0.4684, 0.9667, 0.664], ["O", 0.3973, 0.442, 0.7823], ["La", 0.2335, 0.1345, 0.9407], ["O", 0.6613, 0.8919, 0.8437], ["O", 0.3949, 0.9179, 0.7304], ["O", 0.6576, 0.8749, 0.7347], ["Lu", 0.6068, 0.432, 0.6959], ["La", 0.4208, 0.0948, 0.8819], ["O", 0.0368, 0.4644, 0.7719], ["La", 0.0274, 0.2625, 0.6307], ["O", 0.8117, 0.1425, 0.6101], ["O", 0.8079, 0.1332, 0.9618], ["O", 0.7355, 0.4181, 0.7812], ["La", 0.3818, 0.7845, 0.6328], ["La", 0.6623, 0.4563, 0.9315], ["Lu", 0.418, 0.0479, 0.6973], ["O", 0.9605, 0.6832, 0.899], ["La", 0.8087, 0.8511, 0.9394], ["O", 0.5928, 0.568, 0.6653], ["O", 0.6593, 0.4457, 0.8786], ["O", 0.2025, 0.954, 0.6882], ["La", 0.89, 0.466, 0.8797], ["La", 0.8591, 0.4531, 0.7395], ["O", 0.5626, 0.2442, 0.7231], ["O", 0.3346, 0.6209, 0.6679], ["O", 0.3347, 0.1621, 0.6117], ["O", 0.6331, 0.1724, 0.8489], ["La", 0.6535, 0.1524, 0.6394], ["O", 0.4565, 0.1213, 0.7935], ["O", 0.0015, 0.5027, 0.9598], ["O", 0.7929, 0.8205, 0.7867], ["O", 0.3951, 0.5321, 0.8852], ["O", 0.0107, 0.4788, 0.6135], ["O", 0.5754, 0.762, 0.6088], ["O", 0.5417, 0.9872, 0.9003], ["La", 0.9866, 0.934, 0.7567], ["O", 0.1889, 0.8163, 0.6127], ["O", 0.4462, 0.2478, 0.674], ["O", 0.4665, 0.2124, 0.9237], ["O", 0.3441, 0.231, 0.8484], ["La", 0.5293, 0.7043, 0.7001], ["O", 0.5067, 0.9903, 0.609], ["La", 0.2001, 0.3362, 0.8699], ["La", 0.5029, 0.9548, 0.8226], ["La", 0.1728, 0.3427, 0.7637], ["O", 0.5556, 0.5255, 0.728], ["O", 0.1854, 0.2262, 0.6575], ["La", 0.4873, 0.3064, 0.7628], ["O", 0.9384, 0.1973, 0.8424], ["O", 0.9834, 0.9032, 0.8331], ["O", 0.8237, 0.518, 0.6898], ["O", 0.7827, 0.2595, 0.9109], ["O", 0.4454, 0.8035, 0.7826], ["O", 0.0889, 0.6397, 0.7145], ["O", 0.6354, 0.6474, 0.9174], ["La", 0.7571, 0.0772, 0.8769], ["La", 0.8809, 0.6718, 0.805], ["O", 0.67, 0.3458, 0.6148], ["La", 0.6253, 0.6708, 0.8703], ["La", 0.0306, 0.9086, 0.8797], ["O", 0.909, 0.7024, 0.742], ["O", 0.5003, 0.4708, 0.9617]]}, "structure_after_r2scan": {"lattice_angstrom": [[9.567, 5.524, 0.0], [-9.567, 5.524, 0.0], [0.0, 0.0, 48.937]], "sites_fractional": [["Ga", 0.0006, 0.4932, 0.5764], ["Ga", 0.1702, 0.8308, 0.5756], ["Ga", 0.996, 0.998, 0.5756], ["Ga", 0.1772, 0.3374, 0.5726], ["Ga", 0.3356, 0.6668, 0.565], ["Ga", 0.3308, 0.1639, 0.5751], ["Ga", 0.5048, 0.504, 0.5662], ["Ga", 0.6516, 0.824, 0.5739], ["Ga", 0.4999, 0.0034, 0.5724], ["Ga", 0.6699, 0.3361, 0.5769], ["Ga", 0.8338, 0.6649, 0.573], ["Ga", 0.8265, 0.1584, 0.5733], ["N", 0.1644, 0.6613, 0.5606], ["N", 0.3313, 0.9996, 0.5603], ["N", 0.1649, 0.1643, 0.5607], ["N", 0.3383, 0.5025, 0.5572], ["N", 0.4977, 0.8365, 0.5579], ["N", 0.5009, 0.3333, 0.5614], ["N", 0.6697, 0.6691, 0.5586], ["N", 0.8254, 0.9897, 0.561], ["N", 0.6667, 0.171, 0.5602], ["N", 0.8366, 0.4978, 0.5612], ["N", 0.0036, 0.8335, 0.5616], ["N", 0.0018, 0.3282, 0.5614], ["Ga", 0.1632, 0.666, 0.5201], ["Ga", 0.3326, 0.9997, 0.5209], ["Ga", 0.1659, 0.1652, 0.521], ["Ga", 0.3326, 0.4986, 0.5177], ["Ga", 0.5021, 0.8361, 0.5188], ["Ga", 0.5005, 0.3307, 0.5205], ["Ga", 0.6692, 0.6691, 0.5192], ["Ga", 0.833, 0.9988, 0.5211], ["Ga", 0.6672, 0.1681, 0.5208], ["Ga", 0.8335, 0.4989, 0.5214], ["Ga", 0.001, 0.8343, 0.5215], ["Ga", 0.9997, 0.3327, 0.5213], ["N", 0.0, 0.5, 0.5072], ["N", 0.1667, 0.8333, 0.5072], ["N", 0.0, 0.0, 0.5072], ["N", 0.1667, 0.3333, 0.5072], ["N", 0.3333, 0.6667, 0.5072], ["N", 0.3333, 0.1667, 0.5072], ["N", 0.5, 0.5, 0.5072], ["N", 0.6667, 0.8333, 0.5072], ["N", 0.5, 0.0, 0.5072], ["N", 0.6667, 0.3333, 0.5072], ["N", 0.8333, 0.6667, 0.5072], ["N", 0.8333, 0.1667, 0.5072], ["Ga", 0.0, 0.5, 0.4672], ["Ga", 0.1667, 0.8333, 0.4672], ["Ga", 0.0, 0.0, 0.4672], ["Ga", 0.1667, 0.3333, 0.4672], ["Ga", 0.3333, 0.6667, 0.4672], ["Ga", 0.3333, 0.1667, 0.4672], ["Ga", 0.5, 0.5, 0.4672], ["Ga", 0.6667, 0.8333, 0.4672], ["Ga", 0.5, 0.0, 0.4672], ["Ga", 0.6667, 0.3333, 0.4672], ["Ga", 0.8333, 0.6667, 0.4672], ["Ga", 0.8333, 0.1667, 0.4672], ["N", 0.1667, 0.6667, 0.4541], ["N", 0.3333, 1.0, 0.4541], ["N", 0.1667, 0.1667, 0.4541], ["N", 0.3333, 0.5, 0.4541], ["N", 0.5, 0.8333, 0.4541], ["N", 0.5, 0.3333, 0.4541], ["N", 0.6667, 0.6667, 0.4541], ["N", 0.8333, 1.0, 0.4541], ["N", 0.6667, 0.1667, 0.4541], ["N", 0.8333, 0.5, 0.4541], ["N", 0.0, 0.8333, 0.4541], ["N", 1.0, 0.3333, 0.4541], ["Ga", 0.1667, 0.6667, 0.4141], ["Ga", 0.3333, 1.0, 0.4141], ["Ga", 0.1667, 0.1667, 0.4141], ["Ga", 0.3333, 0.5, 0.4141], ["Ga", 0.5, 0.8333, 0.4141], ["Ga", 0.5, 0.3333, 0.4141], ["Ga", 0.6667, 0.6667, 0.4141], ["Ga", 0.8333, 1.0, 0.4141], ["Ga", 0.6667, 0.1667, 0.4141], ["Ga", 0.8333, 0.5, 0.4141], ["Ga", 0.0, 0.8333, 0.4141], ["Ga", 1.0, 0.3333, 0.4141], ["N", 0.0, 0.5, 0.401], ["N", 0.1667, 0.8333, 0.401], ["N", 0.0, 0.0, 0.401], ["N", 0.1667, 0.3333, 0.401], ["N", 0.3333, 0.6667, 0.401], ["N", 0.3333, 0.1667, 0.401], ["N", 0.5, 0.5, 0.401], ["N", 0.6667, 0.8333, 0.401], ["N", 0.5, 0.0, 0.401], ["N", 0.6667, 0.3333, 0.401], ["N", 0.8333, 0.6667, 0.401], ["N", 0.8333, 0.1667, 0.401], ["Ga", 0.0, 0.5, 0.3611], ["Ga", 0.1667, 0.8333, 0.3611], ["Ga", 0.0, 0.0, 0.3611], ["Ga", 0.1667, 0.3333, 0.3611], ["Ga", 0.3333, 0.6667, 0.3611], ["Ga", 0.3333, 0.1667, 0.3611], ["Ga", 0.5, 0.5, 0.3611], ["Ga", 0.6667, 0.8333, 0.3611], ["Ga", 0.5, 0.0, 0.3611], ["Ga", 0.6667, 0.3333, 0.3611], ["Ga", 0.8333, 0.6667, 0.3611], ["Ga", 0.8333, 0.1667, 0.3611], ["N", 0.1667, 0.6667, 0.348], ["N", 0.3333, 1.0, 0.348], ["N", 0.1667, 0.1667, 0.348], ["N", 0.3333, 0.5, 0.348], ["N", 0.5, 0.8333, 0.348], ["N", 0.5, 0.3333, 0.348], ["N", 0.6667, 0.6667, 0.348], ["N", 0.8333, 1.0, 0.348], ["N", 0.6667, 0.1667, 0.348], ["N", 0.8333, 0.5, 0.348], ["N", 0.0, 0.8333, 0.348], ["N", 1.0, 0.3333, 0.348], ["H", 0.3333, 1.0, 0.3271], ["H", 0.1667, 0.1667, 0.3271], ["H", 0.3333, 0.5, 0.3271], ["H", 0.5, 0.8333, 0.3271], ["H", 0.6667, 0.6667, 0.3271], ["H", 0.6667, 0.1667, 0.3271], ["H", 0.8333, 0.5, 0.3271], ["H", 0.0, 0.8333, 0.3271], ["H", 1.0, 0.3333, 0.3271], ["Ga", 0.9984, 0.5007, 0.999], ["Ga", 0.1679, 0.8411, 0.9989], ["Ga", 0.9977, 0.9989, 0.9992], ["Ga", 0.1734, 0.3397, 0.9987], ["Ga", 0.3264, 0.67, 0.9972], ["Ga", 0.3367, 0.1709, 0.0089], ["Ga", 0.5009, 0.5006, 0.998], ["Ga", 0.6604, 0.8303, 0.9983], ["Ga", 0.5016, 0.9999, 0.0095], ["Ga", 0.6707, 0.3348, 0.0003], ["Ga", 0.8352, 0.6665, 0.9974], ["Ga", 0.8336, 0.1618, 0.9991], ["N", 0.1642, 0.6714, 0.0127], ["N", 0.3353, 0.0027, 0.0151], ["N", 0.1671, 0.168, 0.0133], ["N", 0.3373, 0.5077, 0.0123], ["N", 0.4953, 0.8302, 0.0136], ["N", 0.5039, 0.3369, 0.014], ["N", 0.6675, 0.6664, 0.012], ["N", 0.8299, 0.9952, 0.013], ["N", 0.6695, 0.167, 0.0143], ["N", 0.8339, 0.5016, 0.0132], ["N", 0.9997, 0.8345, 0.0128], ["N", 0.0012, 0.3324, 0.0121], ["Ga", 0.1663, 0.6668, 0.0521], ["Ga", 0.3311, 0.998, 0.0553], ["Ga", 0.1634, 0.1668, 0.0536], ["Ga", 0.3343, 0.5015, 0.0519], ["Ga", 0.4994, 0.8291, 0.0536], ["Ga", 0.5034, 0.3372, 0.0539], ["Ga", 0.6678, 0.6667, 0.0517], ["Ga", 0.8323, 0.9988, 0.0524], ["Ga", 0.6701, 0.1694, 0.0541], ["Ga", 0.8349, 0.5021, 0.0525], ["Ga", 0.9988, 0.8326, 0.0522], ["Ga", 0.0003, 0.3338, 0.052], ["N", 0.0, 0.5, 0.0662], ["N", 0.1667, 0.8333, 0.0662], ["N", 0.0, 0.0, 0.0662], ["N", 0.1667, 0.3333, 0.0662], ["N", 0.3333, 0.6667, 0.0662], ["N", 0.3333, 0.1667, 0.0662], ["N", 0.5, 0.5, 0.0662], ["N", 0.6667, 0.8333, 0.0662], ["N", 0.5, 0.0, 0.0662], ["N", 0.6667, 0.3333, 0.0662], ["N", 0.8333, 0.6667, 0.0662], ["N", 0.8333, 0.1667, 0.0662], ["Ga", 0.0, 0.5, 0.1061], ["Ga", 0.1667, 0.8333, 0.1061], ["Ga", 0.0, 0.0, 0.1061], ["Ga", 0.1667, 0.3333, 0.1061], ["Ga", 0.3333, 0.6667, 0.1061], ["Ga", 0.3333, 0.1667, 0.1061], ["Ga", 0.5, 0.5, 0.1061], ["Ga", 0.6667, 0.8333, 0.1061], ["Ga", 0.5, 0.0, 0.1061], ["Ga", 0.6667, 0.3333, 0.1061], ["Ga", 0.8333, 0.6667, 0.1061], ["Ga", 0.8333, 0.1667, 0.1061], ["N", 0.1667, 0.6667, 0.1192], ["N", 0.3333, 1.0, 0.1192], ["N", 0.1667, 0.1667, 0.1192], ["N", 0.3333, 0.5, 0.1192], ["N", 0.5, 0.8333, 0.1192], ["N", 0.5, 0.3333, 0.1192], ["N", 0.6667, 0.6667, 0.1192], ["N", 0.8333, 1.0, 0.1192], ["N", 0.6667, 0.1667, 0.1192], ["N", 0.8333, 0.5, 0.1192], ["N", 0.0, 0.8333, 0.1192], ["N", 1.0, 0.3333, 0.1192], ["Ga", 0.1667, 0.6667, 0.1592], ["Ga", 0.3333, 1.0, 0.1592], ["Ga", 0.1667, 0.1667, 0.1592], ["Ga", 0.3333, 0.5, 0.1592], ["Ga", 0.5, 0.8333, 0.1592], ["Ga", 0.5, 0.3333, 0.1592], ["Ga", 0.6667, 0.6667, 0.1592], ["Ga", 0.8333, 1.0, 0.1592], ["Ga", 0.6667, 0.1667, 0.1592], ["Ga", 0.8333, 0.5, 0.1592], ["Ga", 0.0, 0.8333, 0.1592], ["Ga", 1.0, 0.3333, 0.1592], ["N", 0.0, 0.5, 0.1723], ["N", 0.1667, 0.8333, 0.1723], ["N", 0.0, 0.0, 0.1723], ["N", 0.1667, 0.3333, 0.1723], ["N", 0.3333, 0.6667, 0.1723], ["N", 0.3333, 0.1667, 0.1723], ["N", 0.5, 0.5, 0.1723], ["N", 0.6667, 0.8333, 0.1723], ["N", 0.5, 0.0, 0.1723], ["N", 0.6667, 0.3333, 0.1723], ["N", 0.8333, 0.6667, 0.1723], ["N", 0.8333, 0.1667, 0.1723], ["Ga", 0.0, 0.5, 0.2123], ["Ga", 0.1667, 0.8333, 0.2123], ["Ga", 0.0, 0.0, 0.2123], ["Ga", 0.1667, 0.3333, 0.2123], ["Ga", 0.3333, 0.6667, 0.2123], ["Ga", 0.3333, 0.1667, 0.2123], ["Ga", 0.5, 0.5, 0.2123], ["Ga", 0.6667, 0.8333, 0.2123], ["Ga", 0.5, 0.0, 0.2123], ["Ga", 0.6667, 0.3333, 0.2123], ["Ga", 0.8333, 0.6667, 0.2123], ["Ga", 0.8333, 0.1667, 0.2123], ["N", 0.1667, 0.6667, 0.2254], ["N", 0.3333, 1.0, 0.2254], ["N", 0.1667, 0.1667, 0.2254], ["N", 0.3333, 0.5, 0.2254], ["N", 0.5, 0.8333, 0.2254], ["N", 0.5, 0.3333, 0.2254], ["N", 0.6667, 0.6667, 0.2254], ["N", 0.8333, 1.0, 0.2254], ["N", 0.6667, 0.1667, 0.2254], ["N", 0.8333, 0.5, 0.2254], ["N", 0.0, 0.8333, 0.2254], ["N", 1.0, 0.3333, 0.2254], ["H", 0.3333, 1.0, 0.2462], ["H", 0.1667, 0.1667, 0.2462], ["H", 0.3333, 0.5, 0.2462], ["H", 0.5, 0.8333, 0.2462], ["H", 0.6667, 0.6667, 0.2462], ["H", 0.6667, 0.1667, 0.2462], ["H", 0.8333, 0.5, 0.2462], ["H", 0.0, 0.8333, 0.2462], ["H", 1.0, 0.3333, 0.2462], ["O", 0.3182, 0.6007, 0.7326], ["O", 0.7055, 0.075, 0.7984], ["Lu", 0.9877, 0.761, 0.7], ["La", 0.8363, 0.0866, 0.7029], ["La", 0.8646, 0.5407, 0.6404], ["La", 0.5168, 0.6665, 0.7672], ["O", 0.8321, 0.9108, 0.8898], ["O", 0.7978, 0.21, 0.7361], ["La", 0.6028, 0.1006, 0.941], ["La", 0.206, 0.0598, 0.8141], ["La", 0.1637, 0.98, 0.6392], ["O", 0.951, 0.7735, 0.6567], ["O", 0.0051, 0.0147, 0.9623], ["O", 0.082, 0.2821, 0.7182], ["O", 0.9698, 0.9636, 0.7101], ["O", 0.6643, 0.3098, 0.9643], ["O", 0.0901, 0.4996, 0.9047], ["O", 0.7967, 0.6481, 0.609], ["O", 0.6583, 0.5986, 0.8275], ["La", 0.5911, 0.039, 0.7555], ["La", 0.5746, 0.3633, 0.8347], ["O", 0.1114, 0.8568, 0.7849], ["O", 0.2396, 0.3906, 0.6075], ["La", 0.1588, 0.5015, 0.6978], ["La", 0.2112, 0.7442, 0.7565], ["La", 0.1969, 0.1672, 0.7033], ["O", 0.8721, 0.2588, 0.666], ["O", 0.8445, 0.6687, 0.96], ["O", 0.6926, 0.905, 0.6692], ["O", 0.1889, 0.9819, 0.9054], ["O", 0.3109, 0.6842, 0.9603], ["O", 0.271, 0.9516, 0.8466], ["La", 0.8603, 0.312, 0.8086], ["La", 0.4053, 0.5815, 0.9339], ["La", 0.1056, 0.6988, 0.9356], ["O", 0.9885, 0.9995, 0.6133], ["O", 0.2239, 0.1657, 0.7511], ["O", 0.0031, 0.1284, 0.7923], ["La", 0.7672, 0.8084, 0.6371], ["La", 0.0035, 0.3167, 0.9365], ["O", 0.2029, 0.8974, 0.9635], ["O", 0.8586, 0.495, 0.8323], ["O", 0.6245, 0.8157, 0.9618], ["O", 0.1488, 0.248, 0.9078], ["O", 0.1977, 0.3411, 0.9622], ["La", 0.4004, 0.375, 0.6385], ["Lu", 0.8133, 0.9591, 0.8122], ["O", 0.4585, 0.9651, 0.6647], ["O", 0.3763, 0.4376, 0.7814], ["La", 0.2249, 0.1398, 0.9403], ["O", 0.643, 0.8912, 0.843], ["O", 0.3739, 0.9421, 0.7335], ["O", 0.6444, 0.8925, 0.7299], ["Lu", 0.6011, 0.4344, 0.6963], ["La", 0.4148, 0.1155, 0.8824], ["O", 0.0259, 0.4695, 0.7721], ["La", 0.023, 0.272, 0.6317], ["O", 0.812, 0.1392, 0.6102], ["O", 0.8103, 0.1403, 0.9625], ["O", 0.72, 0.42, 0.7796], ["La", 0.3812, 0.7838, 0.6333], ["La", 0.6579, 0.4562, 0.9305], ["Lu", 0.4113, 0.0545, 0.6973], ["O", 0.9374, 0.6662, 0.9002], ["La", 0.8113, 0.8431, 0.937], ["O", 0.5952, 0.5697, 0.664], ["O", 0.6372, 0.4102, 0.8801], ["O", 0.1958, 0.9577, 0.6874], ["La", 0.884, 0.4495, 0.8784], ["La", 0.8503, 0.4472, 0.7391], ["O", 0.5604, 0.2537, 0.7235], ["O", 0.3364, 0.6149, 0.6666], ["O", 0.3325, 0.1688, 0.6121], ["O", 0.6254, 0.1727, 0.8471], ["La", 0.6512, 0.1481, 0.64], ["O", 0.4418, 0.142, 0.798], ["O", 0.0008, 0.5021, 0.962], ["O", 0.7629, 0.8098, 0.782], ["O", 0.3919, 0.562, 0.8829], ["O", 0.006, 0.4811, 0.6137], ["O", 0.568, 0.7514, 0.6074], ["O", 0.5359, 0.0003, 0.8986], ["La", 0.9814, 0.933, 0.7571], ["O", 0.1918, 0.8181, 0.6125], ["O", 0.4342, 0.25, 0.6748], ["O", 0.4579, 0.205, 0.9263], ["O", 0.3243, 0.2483, 0.8486], ["La", 0.5346, 0.7124, 0.6974], ["O", 0.5061, 0.9874, 0.6088], ["La", 0.2002, 0.3637, 0.8692], ["La", 0.4804, 0.9613, 0.8234], ["La", 0.1463, 0.3321, 0.7654], ["O", 0.5506, 0.5351, 0.7267], ["O", 0.1764, 0.236, 0.659], ["La", 0.4724, 0.3036, 0.7632], ["O", 0.9507, 0.2872, 0.8509], ["O", 0.9532, 0.8923, 0.8302], ["O", 0.8193, 0.5245, 0.6907], ["O", 0.7891, 0.2513, 0.9101], ["O", 0.4277, 0.8119, 0.7826], ["O", 0.0923, 0.6486, 0.7126], ["O", 0.6275, 0.6448, 0.9156], ["La", 0.7496, 0.0789, 0.8756], ["La", 0.8605, 0.6607, 0.8016], ["O", 0.6699, 0.3411, 0.6146], ["La", 0.6199, 0.6863, 0.8686], ["La", 0.0199, 0.8691, 0.8748], ["O", 0.9236, 0.7066, 0.7435], ["O", 0.4966, 0.4723, 0.9614]]}, "definitions": "The barrier for holes is the channel's valence edge less the insulator's, and that for electrons is the insulator's conduction edge less the channel's. By our own rule, the glass's valence edge passes over one filled level for every 20 anions, which in oxides usually puts it 0.2 to 0.7 eV under the highest, and with nitrogen can put it further. Its conduction edge passes over up to as many empty levels that are spread over fewer than ten atoms.", "run_times": ["r²SCAN and HSE06 on the channel's crystal (4 atoms): 11 s on 16 vCPUs (Intel Xeon).", "melt, quench and vibrations of the glass with PET-MAD, 6 runs (95 atoms): 823 to 1,118 s each on 4 vCPUs (AMD EPYC, Intel Xeon).", "r²SCAN relaxation of the glass in the DFT code, 6 runs (95 atoms): 360 to 1,036 s each on 16 vCPUs (Intel Xeon).", "levels of the glass in the DFT code, once with HSE06 and twice with dielectric-dependent PBE0, 6 runs (95 atoms): 427 to 945 s each on 16 vCPUs (Intel Xeon).", "melt and quench of the insulator on the channel with PET-MAD, 10 runs (277 atoms): 819 to 1,405 s each on 16 vCPUs (AMD EPYC, Intel Xeon).", "r²SCAN relaxation of the stack in the DFT code, 10 runs (367 atoms): 796 to 1,752 s each on 16 vCPUs (Intel Xeon)."]}